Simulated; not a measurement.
{"series": "Selective deposition: a molecule's loss from a layer of OctPO₃H₂ [octylphosphonic acid] on bare Cu(111), by each co-reactant", "what_changes": "the co-reactant", "about": "These values are gathered from the members' own records, and the series may have further members that aren't given here. A pair of members is compared in the methods that have both. The methods disagree on it if two put it in opposite orders, each by more than any stated margin, and it's otherwise too close to tell if one is within that margin. Signs are counted likewise. A percentage is null where the mean size is within the margin. Agreement between methods doesn't show that they're right.", "quantities": [{"quantity": "the energy of the fastest reaction's top, from the reactants, in eV", "methods_and_checks": ["Each member is the first loss from one small, full layer, of a molecule from its better-held half (or of the nearest pairs, for a disulfide). A molecule's going back as it came is left out of the losses by heat. Which sorts were searched depends on what lies near those molecules, such as a proton of the face's, so a difference between members may be their packings' doing. A lower path, or another reaction altogether, may exist. Plane-wave PAW DFT on slabs in the DFT code. Learned potentials proposed the structures, r²SCAN+rVV10 converged them, and any other method is a single point on those. Energies have no zero-point terms. The fastest of the searched reactions is taken for each member, by transition-state theory at 250 °C and 10 Pa, so its sort can change along the series. No rate can exceed the gas's collisions with a site. A star marks what is bound to the surface, and an amorphous face is one small patch, whose sites may not be typical. A product can fall back until its by-product leaves, or until a further step uses it up, which is assumed to take a second. An H atom that splits off an arriving molecule on a metal is assumed not to return. This method's transition states missed our check against measurements: r²SCAN+rVV10 put 18 of 19, mostly of small molecules on silicon and metals, lower against the gas than experiments do, and was off by 0.38 eV on average (76% of their mean size, or 3.7 decades in a rate at 250 °C), and rev-vdW-DF2 by 0.30 eV (59%). A second check judged r²SCAN+rVV10's mean errors by pass marks that we fixed beforehand. Its measurements are mostly of small molecules, and its desorptions mostly of weakly bound ones, near 200 K. The 55 free-energy barriers to desorption from metals were 22% off, mostly too high, which passes, but is no better than guessing one value for all (rev-vdW-DF2 was 30% off, mostly too low, and misses). Without Au and Ag r²SCAN+rVV10's error is 32%, which would miss. The 31 on bare oxides and graphite were 18% off, which passes (rev-vdW-DF2 was 29% off, and misses). The 20 prefactors of desorption were 1.5 decades off, mostly too high, which only just passes, but is no better than guessing one value for all. The 16 free-energy barriers to a first reaction on metals were 26% off, mostly too low, which misses (rev-vdW-DF2 was 26% off, mostly too low, and misses). The 14 free-energy barriers to a layer's decomposition on metals were 51% off, mostly too high, which misses, and is no better than guessing one value for all (rev-vdW-DF2 was 50% off, and misses). The worst was four times too high, in a perfect layer that left its fragments no free site, and 3 more layers gave no value. The 10 chances that a precursor reacts at a collision were 4.2 decades off, too high in 8, which misses, and is no better than guessing one value for all (rev-vdW-DF2 was 4.0 decades off, too high in 8, and misses). About half of those references are our estimates from the dose that saturates a face, whereas the calculation is for its best site. The 12 chances that H₂ or CH₄ reacts at a collision with a metal were 1.6 decades off, too high in 12, which passes (rev-vdW-DF2 was 1.0 decades off, too high in 10, and passes). The 43 full layers' densities were 27% off, which misses. On metals the outcome was right for 42 of 43 molecules that react on heating, and 18 of 27 that leave whole, which misses. Another 5 of its slowest cases hadn't ended. No rate was checked for a precursor of Mo, Ru or Hf, on a native oxide, or for any precursor on a layer. These are calculated steps on ideal slabs, and no forecast of whether or where a film grows, even where the methods agree. A rule that we built on such steps called 22 of 50 published cases of selective deposition rightly (44%), where always saying “no selectivity” gets 25."], "members": [{"member": "H₂ [hydrogen]", "note": "C₈H₁₈O₃P* + H₂ → OctPO₃H₂ + H*. In r²SCAN+rVV10 its products lie 0.75 eV above that top, which can matter more to its rate. Its cell is the wider one. The layer is crowded, in that its weakest molecule gains 0.4 eV less than a lone one in r²SCAN+rVV10. Any one molecule's loss can relieve that, so a fast loss may only thin the layer. ", "r²SCAN+rVV10": 0.91, "rev-vdW-DF2": 0.96, "optB88-vdW": 1.04}, {"member": "H₂O [water]", "note": "C₈H₁₈O₃P* + H₂O → OctPO₃H₂ + OH*. A stretch of its way has no located saddle, and a higher one may lie there. Its top has no imaginary vibration among the atoms that were moved, so it's very flat, or needs more of the face to move. In r²SCAN+rVV10 its products lie 1.33 eV above that top, which can matter more to its rate. Its cell is the wider one. The face has rearranged under the bound molecule, in that 5 of its Cu–O bonds parted. The binding includes that, and no barrier to it was searched for. The layer is crowded, in that its weakest molecule gains 0.4 eV less than a lone one in r²SCAN+rVV10. Any one molecule's loss can relieve that, so a fast loss may only thin the layer. ", "r²SCAN+rVV10": 0.41, "rev-vdW-DF2": 0.56, "optB88-vdW": 0.55}], "agreement": {"margin": 0.03, "all methods": {"on_each_member's_sign": {"agree": 2, "disagree": 0}, "on_each_pair's_order": {"agree": 1, "disagree": 0}}, "rev-vdW-DF2 against r²SCAN+rVV10": {"on_each_member's_sign": {"agree": 2, "disagree": 0}, "on_each_pair's_order": {"agree": 1, "disagree": 0}, "mean_difference": 0.1, "mean_absolute_difference_as_percent_of_the_mean_size": 15.2, "mean_absolute_difference_in_changes_between_members_as_percent_of_their_mean_size": 20.0}, "optB88-vdW against r²SCAN+rVV10": {"on_each_member's_sign": {"agree": 2, "disagree": 0}, "on_each_pair's_order": {"agree": 1, "disagree": 0}, "mean_difference": 0.135, "mean_absolute_difference_as_percent_of_the_mean_size": 20.5, "mean_absolute_difference_in_changes_between_members_as_percent_of_their_mean_size": 2.0}}}, {"quantity": "the fastest reaction's effective free-energy barrier G at 250 °C and 10 Pa, in eV, such that its rate for a site is (kT/h) exp(−G/kT)", "methods_and_checks": ["Each member is the first loss from one small, full layer, of a molecule from its better-held half (or of the nearest pairs, for a disulfide). A molecule's going back as it came is left out of the losses by heat. Which sorts were searched depends on what lies near those molecules, such as a proton of the face's, so a difference between members may be their packings' doing. A lower path, or another reaction altogether, may exist. Plane-wave PAW DFT on slabs in the DFT code. Learned potentials proposed the structures, r²SCAN+rVV10 converged them, and any other method is a single point on those. Energies have no zero-point terms. The fastest of the searched reactions is taken for each member, by transition-state theory at 250 °C and 10 Pa, so its sort can change along the series. No rate can exceed the gas's collisions with a site. A star marks what is bound to the surface, and an amorphous face is one small patch, whose sites may not be typical. A product can fall back until its by-product leaves, or until a further step uses it up, which is assumed to take a second. An H atom that splits off an arriving molecule on a metal is assumed not to return. This method's transition states missed our check against measurements: r²SCAN+rVV10 put 18 of 19, mostly of small molecules on silicon and metals, lower against the gas than experiments do, and was off by 0.38 eV on average (76% of their mean size, or 3.7 decades in a rate at 250 °C), and rev-vdW-DF2 by 0.30 eV (59%). A second check judged r²SCAN+rVV10's mean errors by pass marks that we fixed beforehand. Its measurements are mostly of small molecules, and its desorptions mostly of weakly bound ones, near 200 K. The 55 free-energy barriers to desorption from metals were 22% off, mostly too high, which passes, but is no better than guessing one value for all (rev-vdW-DF2 was 30% off, mostly too low, and misses). Without Au and Ag r²SCAN+rVV10's error is 32%, which would miss. The 31 on bare oxides and graphite were 18% off, which passes (rev-vdW-DF2 was 29% off, and misses). The 20 prefactors of desorption were 1.5 decades off, mostly too high, which only just passes, but is no better than guessing one value for all. The 16 free-energy barriers to a first reaction on metals were 26% off, mostly too low, which misses (rev-vdW-DF2 was 26% off, mostly too low, and misses). The 14 free-energy barriers to a layer's decomposition on metals were 51% off, mostly too high, which misses, and is no better than guessing one value for all (rev-vdW-DF2 was 50% off, and misses). The worst was four times too high, in a perfect layer that left its fragments no free site, and 3 more layers gave no value. The 10 chances that a precursor reacts at a collision were 4.2 decades off, too high in 8, which misses, and is no better than guessing one value for all (rev-vdW-DF2 was 4.0 decades off, too high in 8, and misses). About half of those references are our estimates from the dose that saturates a face, whereas the calculation is for its best site. The 12 chances that H₂ or CH₄ reacts at a collision with a metal were 1.6 decades off, too high in 12, which passes (rev-vdW-DF2 was 1.0 decades off, too high in 10, and passes). The 43 full layers' densities were 27% off, which misses. On metals the outcome was right for 42 of 43 molecules that react on heating, and 18 of 27 that leave whole, which misses. Another 5 of its slowest cases hadn't ended. No rate was checked for a precursor of Mo, Ru or Hf, on a native oxide, or for any precursor on a layer. These are calculated steps on ideal slabs, and no forecast of whether or where a film grows, even where the methods agree. A rule that we built on such steps called 22 of 50 published cases of selective deposition rightly (44%), where always saying “no selectivity” gets 25."], "members": [{"member": "H₂ [hydrogen]", "note": "C₈H₁₈O₃P* + H₂ → OctPO₃H₂ + H*. In r²SCAN+rVV10 its products lie 0.75 eV above that top, which can matter more to its rate. In r²SCAN+rVV10 that rate is 10^-6.2 s⁻¹. Its cell is the wider one. The layer is crowded, in that its weakest molecule gains 0.4 eV less than a lone one in r²SCAN+rVV10. Any one molecule's loss can relieve that, so a fast loss may only thin the layer. ", "r²SCAN+rVV10": 2.0, "rev-vdW-DF2": 2.06, "optB88-vdW": 2.14}, {"member": "H₂O [water]", "note": "C₈H₁₈O₃P* + H₂O → OctPO₃H₂ + OH*. A stretch of its way has no located saddle, and a higher one may lie there. Its top has no imaginary vibration among the atoms that were moved, so it's very flat, or needs more of the face to move. In r²SCAN+rVV10 its products lie 1.33 eV above that top, which can matter more to its rate. In r²SCAN+rVV10 that rate is 10^-6.0 s⁻¹. Its cell is the wider one. The face has rearranged under the bound molecule, in that 5 of its Cu–O bonds parted. The binding includes that, and no barrier to it was searched for. The layer is crowded, in that its weakest molecule gains 0.4 eV less than a lone one in r²SCAN+rVV10. Any one molecule's loss can relieve that, so a fast loss may only thin the layer. ", "r²SCAN+rVV10": 1.98, "rev-vdW-DF2": 1.87, "optB88-vdW": 2.15}], "agreement": {"margin": 0.05, "all methods": {"on_each_member's_sign": {"agree": 2, "disagree": 0}, "on_each_pair's_order": {"agree": 0, "disagree": 0, "too_close_to_tell": 1}}, "rev-vdW-DF2 against r²SCAN+rVV10": {"on_each_member's_sign": {"agree": 2, "disagree": 0}, "on_each_pair's_order": {"agree": 0, "disagree": 0, "too_close_to_tell": 1}, "mean_difference": -0.025, "mean_absolute_difference_as_percent_of_the_mean_size": 4.3, "mean_absolute_difference_in_changes_between_members_as_percent_of_their_mean_size": null}, "optB88-vdW against r²SCAN+rVV10": {"on_each_member's_sign": {"agree": 2, "disagree": 0}, "on_each_pair's_order": {"agree": 0, "disagree": 0, "too_close_to_tell": 1}, "mean_difference": 0.155, "mean_absolute_difference_as_percent_of_the_mean_size": 7.8, "mean_absolute_difference_in_changes_between_members_as_percent_of_their_mean_size": null}}}]}